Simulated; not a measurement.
{"formula": "CaCuAgGe2", "space_group": "I-4m2", "property": "plasma frequency and Fermi velocity", "method": {"name": "r²SCAN", "program": "The DFT code and BoltzTraP2 26.3.1", "known_error": "In our tests on 28 metals, its plasma frequencies missed the measured ones by 13% in the median and were mostly too high, most of all in the magnets Fe and FeSn, at 1.7 and 2.6 times the measured."}, "notes": ["BoltzTraP2 interpolated the bands from 210 irreducible k-points. The sums over the Fermi surface are at 300 K, without spin–orbit coupling. The plasma frequency is Drude's, unscreened. All electrons are taken to have one mean free path λ, which isn't calculated. Correlations that make electrons heavier are left out."], "values": {"plasma_frequency_eV": 5.59, "rms_fermi_velocity_1e5_m_per_s": 8.71, "resistivity_times_mean_free_path_1e-16_ohm_m2": 14.2, "lowest_plasma_frequency_eV": 5.17, "highest_plasma_frequency_eV": 6.35, "resistivity_times_mean_free_path_along_best_axis_1e-16_ohm_m2": 11.0, "resistivity_times_mean_free_path_along_worst_axis_1e-16_ohm_m2": 16.7}, "structure": {"cell": {"a": 4.228, "c": 10.549}, "sites": [["Ca", "2a", 0, 0, 0], ["Cu", "2c", 0, 0.5, 0.25], ["Ag", "2d", 0, 0.5, 0.75], ["Ge", "4e", 0, 0, 0.3848]], "relaxed_in": "r²SCAN", "starting_structure": "a calculated one from the Open Quantum Materials Database"}, "ground_state": {"method": "r²SCAN", "program": "dft", "energy_above_hull_meV_per_atom": 45, "magnetic_order": "none"}, "notes_on_the_results": {"notes": ["The plasma frequency is 5.17 eV in the ab plane and 6.35 along c, with a root mean square of 5.59. On their own k-mesh, these sums have 0.30 states per eV and atom at the Fermi level.", "The resistivity times λ is 16.7 × 10⁻¹⁶ Ω m² in the ab plane and 11.0 along c, with a harmonic mean of 14.2."]}, "run_times": {"this_property": ["r²SCAN single point with band energies, 3 runs (5 atoms, 512 k-points): from 18 s (bands at 89 k-points) to 39 s (bands at 320 k-points) on 4 vCPUs (AMD EPYC), summing to 84 s.", "BoltzTraP2, band interpolation and Boltzmann transport, 2 runs (5 atoms, 3 bands): 9 s (89 irreducible k-points) and 9 s (210 irreducible k-points) on 4 vCPUs (AMD EPYC).", "Together these used 6.8 vCPU-minutes."]}}